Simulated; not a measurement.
{"formula": "CaOsF6", "space_group": "R-3", "property": "effective masses", "method": {"name": "r²SCAN without spin–orbit coupling or phonons, as the bare bands' conductivity masses, averaged over each edge's carriers at 300 K", "program": "The DFT code and BoltzTraP2 26.3.1"}, "notes": ["A carrier's mass is the harmonic mean over directions.", "The distance to the next band is the least at one k-point, among the states within 0.1 eV of the edge.", "The masses are averaged over magnetic domains.", "Spin–orbit coupling on its heavy atoms can change the masses markedly.", "The moments are held in their order, which a real crystal may have lost at 300 K. Another order, even of nearly the same energy, can halve or double a heavy mass.", "Values are capped at 50 mₑ. A heavier mass is only rough, and the interpolation's noise can make it far too light.", "The remaining notes are on the crystal's structure and ground state.", "The magnetic orders were compared without spin–orbit coupling, which is strong on Os, and can change which is lowest.", "r²SCAN can choose the wrong magnetic order, or give one to a crystal that really has none."], "caution": "Some of these results are doubtful; see the notes after them.", "values": {"electron_mass_mₑ": "over 50", "electron_masses_by_direction_mₑ": {"in the ab plane": "over 50", "along c": 31}, "electron_density_of_states_mass_mₑ": 28, "effective_density_of_conduction_states_at_300_K_per_cm3": 3.6e+21, "distance_to_the_next_conduction_band_of_its_spin_eV": 0.0, "hole_mass_mₑ": 37, "hole_masses_by_direction_mₑ": {"in the ab plane": "over 50", "along c": 19}, "hole_density_of_states_mass_mₑ": 17, "effective_density_of_valence_states_at_300_K_per_cm3": 1.8e+21, "distance_to_the_next_valence_band_of_its_spin_eV": 0.62}, "structure": {"cell": {"a": 5.311, "c": 15.004}, "sites": [["Ca", "3a", 0, 0, 0], ["Os", "3b", 0, 0, 0.5], ["F", "18f", 0.0305, 0.3817, 0.2441]], "relaxed_in": "r²SCAN", "starting_structure": "a calculated one, made by putting other elements into a structure from the Materials Project or the Crystallography Open Database and relaxing it with the learned potential PET-OMat"}, "ground_state": {"method": "r²SCAN", "program": "dft", "energy_above_hull_meV_per_atom": 0, "magnetic_order": "antiferromagnetic", "kind_of_order_is_decided_in_this_method": false}, "notes_on_the_results": {"notes": ["Electrons: 160 mₑ in the ab plane and 30.6 along c, with a harmonic mean of 67. Their density-of-states mass, with all bands and valleys, is 27.7 mₑ. At the edge's own wavevector, the next band of its spin lies 0.04 eV higher. Among the states within 0.1 eV of the edge, that vertical distance falls to zero.", "Holes: 69 mₑ in the ab plane and 19.3 along c, with a harmonic mean of 37.1. Their density-of-states mass, with all bands and valleys, is 17.3 mₑ. At the edge's own wavevector, the next band of its spin lies 0.63 eV lower. Among the states within 0.1 eV of the edge, that vertical distance falls to about 0.62 eV.", "The gap of these bands, 0.73 eV, is well under HSE06's, 2.31, so their edges may be other states than the real ones, or have other shapes.", "The magnetic cell is twice as large as the crystal's primitive cell. That folds the bands, so the next band can be the same one, brought from another wavevector.", "The interpolation failed our checks on a uniform k-mesh of 224 points, so these masses are from one of 660, with any finer points near the band edges.", "The remaining notes are on the crystal's structure and ground state.", "The magnetic order is undecided, since the lowest states are too close to rank with confidence.", "In its magnetic order, a distortion strains the crystal by up to 1.8% and shifts atoms by up to 0.04 Å, which is averaged out in the structure that is given.", "Without a U, the gap in r²SCAN of a compound with moments on an open d shell can be several times too narrow.", "By the formula's charges, its Os has four 5d electrons, and in an octahedron spin–orbit coupling usually leaves such an ion with no moment (J = 0). So the real crystal may well have no moments on Os, and no order of them. In our tests K₂OsBr₆ and Ba₂YIrO₆ kept their moments even with the coupling, though both are really non-magnetic (Warzanowski et al., doi:10.1103/PhysRevB.108.125120, 2023; and Hammerath et al., arXiv:1707.06027, 2017)."], "on_the_method": {"known_error": "We have no test on magnets or on bands as narrow as its electrons' and holes', whose masses depend strongly on the functional, and whose real carriers often hop as small polarons."}}, "run_times": {"this_property": ["r²SCAN single point with band energies, 8 runs (16 atoms, 168 k-points, spin-polarised): from 15 s (bands at 87 k-points) to 54 s (bands at 320 k-points) on 16 vCPUs, summing to 5.5 min.", "BoltzTraP2, band interpolation and Boltzmann transport, 2 runs (16 atoms, 6 bands): 6 s (140 irreducible k-points) and 7 s (379 irreducible k-points) on 4 vCPUs (AMD EPYC).", "Together these used 89 vCPU-minutes."]}}